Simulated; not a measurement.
{"formula": "PdSi3P4", "space_group": "I-42m", "property": "spin–orbit splittings at the band edges", "method": {"name": "r²SCAN with spin–orbit coupling", "program": "dft", "known_error": "In our tests on 11 semiconductors with no atom heavier than tellurium, r²SCAN's split-off energies were typically 5% under the measured ones (in Carrier and Wei, arXiv:cond-mat/0403409), while its gaps are usually too narrow, and its spin splittings have had only one test against measurement (Sakano et al., arXiv:1205.3005)."}, "notes": ["The bands, and so the gap, were made self-consistent with spin–orbit coupling, with no atom moved.", "Coordinates of k are in the reciprocal axes of the conventional cell."], "caution": "Some of these results are doubtful; see the notes after them.", "values": {"r²SCAN_gap_without_the_coupling_eV": 0.46, "r²SCAN_gap_with_the_coupling_eV": 0.46, "valence_top_at": "Γ", "conduction_bottom_at": "zone-boundary point k = (0, 0, 1)", "valence_spin_splitting_meV": 0, "conduction_spin_splitting_meV": 0, "conduction_spin_splitting_coefficient_α_eV_Å": 0.09}, "structure": {"cell": {"a": 5.265, "c": 10.539}, "sites": [["Pd", "2a", 0, 0, 0], ["Si", "2b", 0, 0, 0.5], ["Si", "4d", 0, 0.5, 0.25], ["P", "8i", 0.2454, 0.2454, 0.3759]], "relaxed_in": "r²SCAN", "starting_structure": "a calculated one from the Alexandria database"}, "ground_state": {"method": "r²SCAN", "program": "dft", "energy_above_hull_meV_per_atom": 39, "magnetic_order": "none"}, "notes_on_the_results": {"notes": ["r²SCAN's gap with the coupling, 0.46 eV, is well under HSE06's with spin–orbit coupling, 0.91, which can make the spin splittings many times too large.", "Without the coupling, neither edge is a threefold level that lies clear of the other bands, so no split-off energy is given.", "Spins at the valence edge: the band's two branches lie within 1 meV of each other. At Γ the level is fourfold, or nearly, so no one linear coefficient describes it.", "Spins at the conduction edge: the band's two branches lie within 1 meV of each other. Near the zone-boundary point k = (0, 0, 1) they part by 2αk, with a linear coefficient α of 0.09 eV Å across [0 0 1] and next to nothing along it. The spins turn the opposite way to k as k goes round the point, in Dresselhaus's pattern. Their component along any one axis makes up at most 50% of their squared length, with each direction of k weighted by its splitting squared. Rashba's pattern makes up 0% of the spins' squared length, with the same weights.", "The remaining notes are on the crystal's structure and ground state.", "In r²SCAN, a gap as narrow as this crystal's is often half the real one, or less."]}, "run_times": {"this_property": ["r²SCAN+SOC single point with band energies (8 atoms, 5×5×5 k-mesh, with a search for the band edges over many further k-points): 15 s on 16 vCPUs (AMD EPYC)."]}}